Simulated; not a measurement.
{"formula": "Pb2PtF8", "space_group": "C2/m", "property": "spin–orbit splittings at the band edges", "method": {"name": "r²SCAN with spin–orbit coupling", "program": "dft", "known_error": "In our tests on 11 semiconductors with no atom heavier than tellurium, r²SCAN's split-off energies were typically 5% under the measured ones (in Carrier and Wei, arXiv:cond-mat/0403409), while its gaps are usually too narrow, and its spin splittings have had only one test against measurement (Sakano et al., arXiv:1205.3005)."}, "notes": ["The bands, and so the gap, were made self-consistent with spin–orbit coupling, with no atom moved.", "The crystal has an inversion, which with time reversal keeps every level twofold, so no band's spins are split.", "Coordinates of k are in the reciprocal axes of the conventional cell.", "The remaining notes are on the crystal's structure and ground state.", "In our tests on compounds of Rh, Ir, Pd, Pt or Au with oxygen or a halogen, the gap in r²SCAN was typically 30 to 50% narrower than HSE06's, which may itself be too wide."], "caution": "Some of these results are doubtful; see the notes after them.", "structure": {"cell": {"a": 11.627, "b": 7.627, "c": 4.756, "beta": 122.13}, "sites": [["Pb", "4i", 0.3427, 0, 0.0271], ["Pt", "2a", 0, 0, 0], ["F", "4i", 0.1202, 0, 0.4784], ["F", "4i", 0.4185, 0, 0.649], ["F", "8j", 0.1195, 0.1793, 0.9965]], "relaxed_in": "r²SCAN", "starting_structure": "a calculated one from the Alexandria database"}, "values": {"r²SCAN_gap_without_the_coupling_eV": 2.14, "r²SCAN_gap_with_the_coupling_eV": 2.04, "valence_top_at": "zone-boundary point k = (1, 0, −0.5)", "conduction_bottom_at": "zone-boundary point k = (0, 0, 0.5)", "valence_spin_splitting_meV": 0, "valence_spin_splitting_coefficient_α_eV_Å": 0, "conduction_spin_splitting_meV": 0, "conduction_spin_splitting_coefficient_α_eV_Å": 0}, "ground_state": {"method": "r²SCAN", "program": "dft", "energy_above_hull_meV_per_atom": 8, "magnetic_order": "none"}, "notes_on_the_results": {"notes": ["Without the coupling, the valence edge at the zone-boundary point k = (1, 0, −0.5) has three levels within 502 meV. With it, the second pair of levels there lies 557 meV lower than the first, and the third 845 meV lower. The closest fit to one threefold level has a split-off energy of 573 meV, with the reverse of the coupling's sign in p orbitals. That doesn't count as a value, since levels so far apart may be unrelated, and fit by chance.", "Without the coupling, the conduction edge isn't a threefold level that lies clear of the other bands, so it gets no split-off energy.", "The remaining notes are on the crystal's structure and ground state.", "The crystal's relaxation moved far from the starting structure."]}, "run_times": {"this_property": ["r²SCAN+SOC single point with band energies (11 atoms, 60 k-points, with a search for the band edges over many further k-points): 12 s on 16 vCPUs (Intel Xeon)."]}}